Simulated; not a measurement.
{"formula": "Ba3CaU2O9", "space_group": "P-3m1", "property": "magnetic ground state among collinear orders", "method": {"name": "r²SCAN+U (U = 1 eV on uranium)", "program": "dft", "known_error": "On oxides and halides of Ce and uranium we have tested it on only two measured magnets, which are too few to give its error."}, "notes": ["The moments are spins alone, and a site's is that within a sphere whose radius is about 0.4 of its atom's shortest bond.", "The values with spin–orbit coupling rest on a further run, with no atom moved and the spins started along c. All the others leave it out. A small change in an actinide's spin doesn't show that the coupling matters little.", "The moments on uranium are the spins alone, without the orbital moment, which opposes the spin and is usually as large or larger. The real moments on uranium, and their order, may be quite different, or they may vanish.", "In our tests on UO₂, CeO₂ and CeF₃, the gap in r²SCAN+U was about 1 to 3 eV too narrow (against the measured gaps in Chen and Kaltsoyannis, J. Phys. Chem. C 126, 11426, 2022; Lukens et al., Chemical Science, 2023; and Itoh et al., Journal of Luminescence, 2009).", "With spin–orbit coupling a gap in r²SCAN+U is usually too narrow, so it needn't be nearer the real one than the gap without."], "caution": "Some of these results are doubtful; see the notes after them.", "values": {"magnetic_order": "antiferromagnetic", "kind_of_order_is_decided_in_this_method": true, "net_moment_μB_per_formula_unit": 0.0, "site_moments_μB": {"U": [0.88, -0.88]}, "with_spin_orbit": {"sizes_of_spin_moments_μB": {"U": 0.82}}, "without_it_on_the_same_k_points": {"sizes_of_spin_moments_μB": {"U": 0.88}}, "list_of_orders": [{"order": "the ground state's order (spins opposed in all of the U–U pairs at 4.40 Å and 1/3 at 6.19 Å)", "energy_meV_per_magnetic_atom": -7.2}, {"order": "spins opposed in all of the U–U pairs at 4.40 Å and none at 6.19 Å", "energy_meV_per_magnetic_atom": -7.1}, {"order": "spins opposed in 2/3 of the U–U pairs at 4.40 Å and 5/9 at 6.19 Å", "energy_meV_per_magnetic_atom": -4.9}, {"order": "spins opposed in 2/3 of the U–U pairs at 4.40 Å and 2/3 at 6.19 Å", "energy_meV_per_magnetic_atom": -4.8}, {"order": "parallel spins", "energy_meV_per_magnetic_atom": 0}]}, "structure": {"cell": {"a": 6.191, "c": 7.605}, "sites": [["Ba", "1a", 0, 0, 0], ["Ba", "2d", "1/3", "2/3", 0.3518], ["Ca", "1b", 0, 0, 0.5], ["U", "2d", "1/3", "2/3", 0.8315], ["O", "3e", 0.5, 0, 0], ["O", "6i", 0.1738, 0.8262, 0.6739]], "relaxed_in": "r²SCAN+U (U = 1 eV on uranium)", "starting_structure": "a calculated one from the Alexandria database"}, "ground_state": {"method": "r²SCAN+U", "program": "dft", "energy_above_hull_meV_per_atom": 0}, "notes_on_the_results": {"notes": ["By their coarse meshes of k-points, the list's energies can be several meV off.", "Spins are opposed in all of the U–U pairs at 4.40 Å and in 1/3 at 6.19 Å. The spins form alternating (001) layers, 2.6 to 5.0 Å apart. The pairs that O bridges at over 140° are U–O–U at 4.40 Å (180°), all opposed.", "This is the lowest state found from nine collinear starts. The list's distances and energies, per U, are from rougher runs with fewer k-points, on the structure relaxed from parallel spins. With the full k-points, and relaxed only where that promised a gain, this state lies 7.2 meV per U below parallel spins. Relaxing this order promised next to no gain, so its structure is the one to which the parallel start relaxed. The list leaves out further states, from −2.6 up.", "The electrons with a U may settle in several states, and this is the lowest that a search found in this cell."]}}